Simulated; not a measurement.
{"formula": "LaRhZnSi2", "space_group": "I-4m2", "property": "Bader charges", "method": {"name": "r²SCAN, with Bader's analysis of the density", "program": "our DFT code", "known_error": "In our tests on over 100 crystals, our DFT code's and VASP's mean charges of an element differed by 0.01 e in the median, and by about 0.3 e at most, in perchlorates, where our DFT code's match a calculation with all the electrons."}, "notes": ["A Bader charge is not an oxidation state: in a salt it's usually smaller, and in an alloy it also counts how the atoms share the space.", "Our own script averages the atoms' charges, and gives any maximum of the density on a bond between two like atoms of a non-metal or metalloid to those atoms.", "Electrons between the atoms, as in an electride, count as an atom's unless the density has a maximum there."], "structure": {"cell": {"a": 4.159, "c": 10.31}, "sites": [["La", "2a", 0, 0, 0], ["Rh", "2c", 0, 0.5, 0.25], ["Zn", "2d", 0, 0.5, 0.75], ["Si", "4e", 0, 0, 0.3797]], "relaxed_in": "r²SCAN", "starting_structure": "a calculated one, made by putting other elements into a structure from the Materials Project or the Crystallography Open Database and relaxing it with the learned potential PET-OMat"}, "values": {"mean_charges_e": {"La": 1.51, "Rh": -0.97, "Zn": 0.14, "Si": -0.34}, "mean_basin_volumes_Å3": {"La": 20.6, "Rh": 20.1, "Zn": 13.6, "Si": 17.4}}, "ground_state": {"method": "r²SCAN", "program": "our DFT code", "energy_above_hull_meV_per_atom": 34, "magnetic_order": "none"}, "run_times": {"this_property": ["Our DFT code, r²SCAN single point with Bader charges (5 atoms, 972 k-points): 20 s on 4 vCPUs (AMD EPYC)."]}}